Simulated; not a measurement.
{"formula": "Cr8ZnAl3", "space_group": "P4/mmm", "property": "magnetic moments under pressure", "method": {"name": "r²SCAN, from cells of slightly less and more volume with the shape and atoms relaxed, at 0 K", "program": "dft", "known_error": "In our tests of r²SCAN on three strongly magnetic metals, the net moment's fall with pressure was within 12% of the measured one in two of them, but three times too small in YFe₂, and in 29 crystals whose d ln m/d ln V was 1 or more, another meta-GGA found no magnetic order in half, and typically differed by a factor of two in the rest."}, "notes": ["r²SCAN can give V, Cr or Mn moments that are too large, or that the real metal lacks, and may then make it far too soft. In one test, on ten metals in which a third or more of the atoms were of those elements and had at least 1 μB, three bulk moduli were 24 to 43% below the measured ones, and the rest within 18%.", "The remaining notes are on the crystal's structure and ground state.", "r²SCAN puts the magnetic metals Cr, Fe and Co too low in energy beside many of their compounds, so one that has been made can seem unstable, most of all where that element is among its competing phases.", "r²SCAN can give a metal moments that are too large, or that the real one lacks, and can choose the wrong order.", "r²SCAN's large moments on Cr made several metals' volumes over 5% too large in our tests."], "values": {"log_moment_slope_with_log_volume": 1.55, "hydrostatic_bulk_modulus_GPa": 110}, "structure": {"cell": {"a": 3.027, "c": 17.603}, "sites": [["Cr", "2g", 0, 0, 0.162], ["Cr", "2g", 0, 0, 0.3367], ["Cr", "2h", 0.5, 0.5, 0.0879], ["Cr", "2h", 0.5, 0.5, 0.4126], ["Zn", "1a", 0, 0, 0], ["Al", "1b", 0, 0, 0.5], ["Al", "2h", 0.5, 0.5, 0.2493]], "relaxed_in": "r²SCAN", "starting_structure": "a calculated one from the Materials Project"}, "ground_state": {"method": "r²SCAN", "program": "dft", "energy_above_hull_meV_per_atom": 39, "magnetic_order": "antiferromagnetic"}, "notes_on_the_results": {"notes": ["With 2% less and more volume (steps of 0.02 in ln V), and the shape and atoms relaxed, in the same magnetic order, the pressure changes by +2.33 and −2.09 GPa, which is a bulk modulus of 110 GPa. Each 1% of volume changes a by 0.30% and c by 0.40%.", "The integral of the spin density's size, which is 1.88 μB per atom, changes by −3.13% when squeezed and by +3.08% when stretched, so d ln m/d ln V is 1.55."]}, "run_times": {"this_property": ["r²SCAN relaxation in a fixed cell, 5 runs (24 atoms, 256 k-points, spin-polarised): from 25 s (1 step) to 93 s (4 steps) on 16 vCPUs, summing to 4.1 min."]}}